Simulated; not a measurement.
{"series": "Ga on the Si site of amorphous SiO₂ in a stack of amorphous SiO₂ on amorphous InGaZnO₄, by its depth at interface 2, amorphous InGaZnO₄ over amorphous SiO₂", "what_changes": "its depth, and with it the local bonds and strain, and the potential of any built-in field, which in a glass is an accident of this small cell", "about": "These values are gathered from the members' own records, and the series may have further members that aren't given here. A pair of members is compared in the methods that have both. The methods disagree on it if two put it in opposite orders, each by more than any stated margin, and it's otherwise too close to tell if one is within that margin. Signs are counted likewise. A percentage is null where the mean size is within the margin. Agreement between methods doesn't show that they're right.", "quantities": [{"quantity": "the level +1/0, in eV over the valence edge of amorphous InGaZnO₄", "methods_and_checks": ["Plane-wave PAW DFT, with waves that fade out about a cutoff of 510 eV and end at 561, the one k-point (¼, ¼, ¼) and 0.01 eV of Gaussian smearing. The meta-GGA r²SCAN and the screened hybrid HSE06 each relaxed all the atoms, at a fixed lattice. Each cell is a periodic stack of 200 to 350 atoms or so, and a charge's images are corrected for in a model of layered dielectrics. Each charge has the lowest form that a search found near that site with the charge kept at the defect. Where a level lies outside the stack's gap, one of its charges is only metastable, and may lie several eV over a form that gives its carrier to the bands. A layer's band edges are calculated apart, in the same functional on a k-mesh, and lined up by the potential at its inner atoms. They are the bulk material's, and lack a thin layer's confinement, though a monolayer's are those of the lone sheet. A crystal's have r²SCAN's shift from spin–orbit coupling, which nothing else has, and a glass's lie in the tails of its bands. Against 10 measured levels of dangling bonds at Si and SiC under SiO₂, HSE06 was 0.58 eV off on average (28% of the gap). That failed our check, as it did no better between like cases than predicting no change. On Si its +1/0 levels were on average 0.31 eV too low (28%), and its 0/−1 levels 0.13 eV too high (12%). On SiC those of a C adatom over a second-layer C, which may not be the measured centre, were 2.01 eV too high (62%). Against 46 measured levels of main-group defects in bulk crystals, placed in the middle of such stacks' channels, HSE06 gave a value for 43, and was 0.13 eV off on average (7% of the gap). That missed our marks, but beat predicting no change between like cases. Against 24 measured levels of transition metals placed likewise, HSE06 was 0.18 eV off on average (13% of the gap). That passed our check. Against 9 measured levels in insulators, which are less surely assigned, HSE06 gave a value for 7, and was 0.54 eV off on average (8% of the insulator's calculated gap), mostly too low. That missed our marks, but beat predicting no change between like cases. Against 36 measured valence offsets at insulators, HSE06 was 0.73 eV off on average (36% of their size), mostly too low. That missed our marks, but beat predicting no change between like cases. HSE06's isotropic hyperfine couplings were a median of 22% from 9 measured ones. That missed our marks, but beat predicting no change between like cases."], "members": [{"member": "5.7 Å into the amorphous SiO₂ from interface 2, amorphous InGaZnO₄ over amorphous SiO₂ (at Si142, which was bonded to four O)", "note": "In HSE06 these two charges are never the lowest together. In HSE06's charge +1 the stack's own anions have bonded to each other (O110–O238), which takes two holes. A level that makes such a bond may be the stack's own, and the search reaches it beside only some defects.", "HSE06": 1.46, "HISS": 2.01, "TASK": 0.23, "r²SCAN": 0.32}, {"member": "1.8 Å into the amorphous SiO₂ from interface 2, amorphous InGaZnO₄ over amorphous SiO₂ (at Si160, which was bonded to four O)", "note": "In HSE06 these two charges are never the lowest together. In HSE06's charge +1 the stack's own anions have bonded to each other (O90–O217), which takes two holes. A level that makes such a bond may be the stack's own, and the search reaches it beside only some defects. In HSE06's charge +1, 0 and −1 the atoms that have moved or rebonded reach nearly or right across the cell, so that form may need its own periodic images. ", "HSE06": 0.93, "HISS": 1.45, "TASK": -0.38}, {"member": "1.0 Å into the amorphous SiO₂ from interface 2, amorphous InGaZnO₄ over amorphous SiO₂ (at Si152, which was bonded to four O)", "note": "In HSE06 these two charges are never the lowest together. In HSE06's charge +1 the stack's own anions have bonded to each other (O90–O222), which takes two holes. A level that makes such a bond may be the stack's own, and the search reaches it beside only some defects.", "HSE06": 1.58, "HISS": 2.1, "TASK": 0.35}, {"member": "0.3 Å into the amorphous SiO₂ from interface 2, amorphous InGaZnO₄ over amorphous SiO₂ (at Si155, which was bonded to four O)", "note": "In HSE06's charge +1 the stack's own anions have bonded to each other (O90–O217), which takes two holes. A level that makes such a bond may be the stack's own, and the search reaches it beside only some defects.", "HSE06": 0.52, "HISS": 0.95, "TASK": -0.9}], "agreement": {"margin": 0.05, "HISS against HSE06": {"on_each_member's_sign": {"agree": 4, "disagree": 0}, "on_each_pair's_order": {"agree": 6, "disagree": 0}, "mean_difference": 0.505, "mean_absolute_difference_as_percent_of_the_mean_size": 45.0, "mean_absolute_difference_in_changes_between_members_as_percent_of_their_mean_size": 9.7}, "TASK against HSE06": {"on_each_member's_sign": {"agree": 2, "disagree": 2}, "on_each_pair's_order": {"agree": 6, "disagree": 0}, "mean_difference": -1.3, "mean_absolute_difference_as_percent_of_the_mean_size": 115.6, "mean_absolute_difference_in_changes_between_members_as_percent_of_their_mean_size": 17.5}}}, {"quantity": "the level +1/−1, in eV over the valence edge of amorphous InGaZnO₄", "methods_and_checks": ["Plane-wave PAW DFT, with waves that fade out about a cutoff of 510 eV and end at 561, the one k-point (¼, ¼, ¼) and 0.01 eV of Gaussian smearing. The meta-GGA r²SCAN and the screened hybrid HSE06 each relaxed all the atoms, at a fixed lattice. Each cell is a periodic stack of 200 to 350 atoms or so, and a charge's images are corrected for in a model of layered dielectrics. Each charge has the lowest form that a search found near that site with the charge kept at the defect. Where a level lies outside the stack's gap, one of its charges is only metastable, and may lie several eV over a form that gives its carrier to the bands. A layer's band edges are calculated apart, in the same functional on a k-mesh, and lined up by the potential at its inner atoms. They are the bulk material's, and lack a thin layer's confinement, though a monolayer's are those of the lone sheet. A crystal's have r²SCAN's shift from spin–orbit coupling, which nothing else has, and a glass's lie in the tails of its bands. Against 10 measured levels of dangling bonds at Si and SiC under SiO₂, HSE06 was 0.58 eV off on average (28% of the gap). That failed our check, as it did no better between like cases than predicting no change. On Si its +1/0 levels were on average 0.31 eV too low (28%), and its 0/−1 levels 0.13 eV too high (12%). On SiC those of a C adatom over a second-layer C, which may not be the measured centre, were 2.01 eV too high (62%). Against 46 measured levels of main-group defects in bulk crystals, placed in the middle of such stacks' channels, HSE06 gave a value for 43, and was 0.13 eV off on average (7% of the gap). That missed our marks, but beat predicting no change between like cases. Against 24 measured levels of transition metals placed likewise, HSE06 was 0.18 eV off on average (13% of the gap). That passed our check. Against 9 measured levels in insulators, which are less surely assigned, HSE06 gave a value for 7, and was 0.54 eV off on average (8% of the insulator's calculated gap), mostly too low. That missed our marks, but beat predicting no change between like cases. Against 36 measured valence offsets at insulators, HSE06 was 0.73 eV off on average (36% of their size), mostly too low. That missed our marks, but beat predicting no change between like cases. HSE06's isotropic hyperfine couplings were a median of 22% from 9 measured ones. That missed our marks, but beat predicting no change between like cases."], "members": [{"member": "5.7 Å into the amorphous SiO₂ from interface 2, amorphous InGaZnO₄ over amorphous SiO₂ (at Si142, which was bonded to four O)", "note": "In HSE06's charge +1 the stack's own anions have bonded to each other (O110–O238), which takes two holes. A level that makes such a bond may be the stack's own, and the search reaches it beside only some defects.", "HSE06": 1.19, "HISS": 1.63, "TASK": 0.1, "r²SCAN": 0.27}, {"member": "1.8 Å into the amorphous SiO₂ from interface 2, amorphous InGaZnO₄ over amorphous SiO₂ (at Si160, which was bonded to four O)", "note": "In HSE06's charge +1 the stack's own anions have bonded to each other (O90–O217), which takes two holes. A level that makes such a bond may be the stack's own, and the search reaches it beside only some defects. In HSE06's charge +1, 0 and −1 the atoms that have moved or rebonded reach nearly or right across the cell, so that form may need its own periodic images. ", "HSE06": 0.88, "HISS": 1.36, "TASK": -0.34}, {"member": "1.0 Å into the amorphous SiO₂ from interface 2, amorphous InGaZnO₄ over amorphous SiO₂ (at Si152, which was bonded to four O)", "note": "In HSE06's charge +1 the stack's own anions have bonded to each other (O90–O222), which takes two holes. A level that makes such a bond may be the stack's own, and the search reaches it beside only some defects.", "HSE06": 1.11, "HISS": 1.62, "TASK": 0.01}], "agreement": {"margin": 0.05, "HISS against HSE06": {"on_each_member's_sign": {"agree": 3, "disagree": 0}, "on_each_pair's_order": {"agree": 2, "disagree": 0, "too_close_to_tell": 1}, "mean_difference": 0.477, "mean_absolute_difference_as_percent_of_the_mean_size": 45.0, "mean_absolute_difference_in_changes_between_members_as_percent_of_their_mean_size": 22.6}, "TASK against HSE06": {"on_each_member's_sign": {"agree": 1, "disagree": 1, "too_close_to_tell": 1}, "on_each_pair's_order": {"agree": 3, "disagree": 0}, "mean_difference": -1.14, "mean_absolute_difference_as_percent_of_the_mean_size": 107.2, "mean_absolute_difference_in_changes_between_members_as_percent_of_their_mean_size": 41.9}}}, {"quantity": "the level 0/−1, in eV over the valence edge of amorphous InGaZnO₄", "methods_and_checks": ["Plane-wave PAW DFT, with waves that fade out about a cutoff of 510 eV and end at 561, the one k-point (¼, ¼, ¼) and 0.01 eV of Gaussian smearing. The meta-GGA r²SCAN and the screened hybrid HSE06 each relaxed all the atoms, at a fixed lattice. Each cell is a periodic stack of 200 to 350 atoms or so, and a charge's images are corrected for in a model of layered dielectrics. Each charge has the lowest form that a search found near that site with the charge kept at the defect. Where a level lies outside the stack's gap, one of its charges is only metastable, and may lie several eV over a form that gives its carrier to the bands. A layer's band edges are calculated apart, in the same functional on a k-mesh, and lined up by the potential at its inner atoms. They are the bulk material's, and lack a thin layer's confinement, though a monolayer's are those of the lone sheet. A crystal's have r²SCAN's shift from spin–orbit coupling, which nothing else has, and a glass's lie in the tails of its bands. Against 10 measured levels of dangling bonds at Si and SiC under SiO₂, HSE06 was 0.58 eV off on average (28% of the gap). That failed our check, as it did no better between like cases than predicting no change. On Si its +1/0 levels were on average 0.31 eV too low (28%), and its 0/−1 levels 0.13 eV too high (12%). On SiC those of a C adatom over a second-layer C, which may not be the measured centre, were 2.01 eV too high (62%). Against 46 measured levels of main-group defects in bulk crystals, placed in the middle of such stacks' channels, HSE06 gave a value for 43, and was 0.13 eV off on average (7% of the gap). That missed our marks, but beat predicting no change between like cases. Against 24 measured levels of transition metals placed likewise, HSE06 was 0.18 eV off on average (13% of the gap). That passed our check. Against 9 measured levels in insulators, which are less surely assigned, HSE06 gave a value for 7, and was 0.54 eV off on average (8% of the insulator's calculated gap), mostly too low. That missed our marks, but beat predicting no change between like cases. Against 36 measured valence offsets at insulators, HSE06 was 0.73 eV off on average (36% of their size), mostly too low. That missed our marks, but beat predicting no change between like cases. HSE06's isotropic hyperfine couplings were a median of 22% from 9 measured ones. That missed our marks, but beat predicting no change between like cases."], "members": [{"member": "5.7 Å into the amorphous SiO₂ from interface 2, amorphous InGaZnO₄ over amorphous SiO₂ (at Si142, which was bonded to four O)", "note": "In HSE06 these two charges are never the lowest together. In HSE06's charge +1 the stack's own anions have bonded to each other (O110–O238), which takes two holes. A level that makes such a bond may be the stack's own, and the search reaches it beside only some defects.", "HSE06": 0.92, "HISS": 1.24, "TASK": -0.03, "r²SCAN": 0.22}, {"member": "1.8 Å into the amorphous SiO₂ from interface 2, amorphous InGaZnO₄ over amorphous SiO₂ (at Si160, which was bonded to four O)", "note": "In HSE06 these two charges are never the lowest together. In HSE06's charge +1 the stack's own anions have bonded to each other (O90–O217), which takes two holes. A level that makes such a bond may be the stack's own, and the search reaches it beside only some defects. In HSE06's charge +1, 0 and −1 the atoms that have moved or rebonded reach nearly or right across the cell, so that form may need its own periodic images. ", "HSE06": 0.82, "HISS": 1.28, "TASK": -0.3}, {"member": "1.0 Å into the amorphous SiO₂ from interface 2, amorphous InGaZnO₄ over amorphous SiO₂ (at Si152, which was bonded to four O)", "note": "In HSE06 these two charges are never the lowest together. In HSE06's charge +1 the stack's own anions have bonded to each other (O90–O222), which takes two holes. A level that makes such a bond may be the stack's own, and the search reaches it beside only some defects.", "HSE06": 0.64, "HISS": 1.14, "TASK": -0.33}, {"member": "0.3 Å into the amorphous SiO₂ from interface 2, amorphous InGaZnO₄ over amorphous SiO₂ (at Si155, which was bonded to four O)", "note": "In HSE06's charge +1 the stack's own anions have bonded to each other (O90–O217), which takes two holes. A level that makes such a bond may be the stack's own, and the search reaches it beside only some defects.", "HSE06": 0.87, "HISS": 1.39, "TASK": -0.13, "r²SCAN": 0.09}], "agreement": {"margin": 0.05, "HISS against HSE06": {"on_each_member's_sign": {"agree": 4, "disagree": 0}, "on_each_pair's_order": {"agree": 3, "disagree": 0, "too_close_to_tell": 3}, "mean_difference": 0.45, "mean_absolute_difference_as_percent_of_the_mean_size": 55.4, "mean_absolute_difference_in_changes_between_members_as_percent_of_their_mean_size": 71.9}, "TASK against HSE06": {"on_each_member's_sign": {"agree": 0, "disagree": 3, "too_close_to_tell": 1}, "on_each_pair's_order": {"agree": 3, "disagree": 0, "too_close_to_tell": 3}, "mean_difference": -1.01, "mean_absolute_difference_as_percent_of_the_mean_size": 124.3, "mean_absolute_difference_in_changes_between_members_as_percent_of_their_mean_size": 60.7}, "r²SCAN against HSE06": {"on_each_member's_sign": {"agree": 2, "disagree": 0}, "on_each_pair's_order": {"agree": 0, "disagree": 0, "too_close_to_tell": 1}, "mean_difference": -0.74, "mean_absolute_difference_as_percent_of_the_mean_size": 82.7, "mean_absolute_difference_in_changes_between_members_as_percent_of_their_mean_size": 160.0}}}, {"quantity": "the formation energy of charge +1, in eV, with atoms exchanged with their elements and the Fermi level at the valence edge of amorphous InGaZnO₄", "methods_and_checks": ["Plane-wave PAW DFT, with waves that fade out about a cutoff of 510 eV and end at 561, the one k-point (¼, ¼, ¼) and 0.01 eV of Gaussian smearing. The meta-GGA r²SCAN and the screened hybrid HSE06 each relaxed all the atoms, at a fixed lattice. Each cell is a periodic stack of 200 to 350 atoms or so, and a charge's images are corrected for in a model of layered dielectrics. Each charge has the lowest form that a search found near that site with the charge kept at the defect. Where a level lies outside the stack's gap, one of its charges is only metastable, and may lie several eV over a form that gives its carrier to the bands. A layer's band edges are calculated apart, in the same functional on a k-mesh, and lined up by the potential at its inner atoms. They are the bulk material's, and lack a thin layer's confinement, though a monolayer's are those of the lone sheet. A crystal's have r²SCAN's shift from spin–orbit coupling, which nothing else has, and a glass's lie in the tails of its bands. Against 10 measured levels of dangling bonds at Si and SiC under SiO₂, HSE06 was 0.58 eV off on average (28% of the gap). That failed our check, as it did no better between like cases than predicting no change. On Si its +1/0 levels were on average 0.31 eV too low (28%), and its 0/−1 levels 0.13 eV too high (12%). On SiC those of a C adatom over a second-layer C, which may not be the measured centre, were 2.01 eV too high (62%). Against 46 measured levels of main-group defects in bulk crystals, placed in the middle of such stacks' channels, HSE06 gave a value for 43, and was 0.13 eV off on average (7% of the gap). That missed our marks, but beat predicting no change between like cases. Against 24 measured levels of transition metals placed likewise, HSE06 was 0.18 eV off on average (13% of the gap). That passed our check. Against 9 measured levels in insulators, which are less surely assigned, HSE06 gave a value for 7, and was 0.54 eV off on average (8% of the insulator's calculated gap), mostly too low. That missed our marks, but beat predicting no change between like cases. Against 36 measured valence offsets at insulators, HSE06 was 0.73 eV off on average (36% of their size), mostly too low. That missed our marks, but beat predicting no change between like cases. HSE06's isotropic hyperfine couplings were a median of 22% from 9 measured ones. That missed our marks, but beat predicting no change between like cases."], "members": [{"member": "5.7 Å into the amorphous SiO₂ from interface 2, amorphous InGaZnO₄ over amorphous SiO₂ (at Si142, which was bonded to four O)", "note": "In HSE06's charge +1 the stack's own anions have bonded to each other (O110–O238), which takes two holes. A level that makes such a bond may be the stack's own, and the search reaches it beside only some defects.", "HSE06": 4.64, "HISS": 4.52, "r²SCAN": 5.58}, {"member": "1.8 Å into the amorphous SiO₂ from interface 2, amorphous InGaZnO₄ over amorphous SiO₂ (at Si160, which was bonded to four O)", "note": "In HSE06's charge +1 the stack's own anions have bonded to each other (O90–O217), which takes two holes. A level that makes such a bond may be the stack's own, and the search reaches it beside only some defects. In HSE06's charge +1, 0 and −1 the atoms that have moved or rebonded reach nearly or right across the cell, so that form may need its own periodic images. ", "HSE06": 4.15, "HISS": 3.89}, {"member": "1.0 Å into the amorphous SiO₂ from interface 2, amorphous InGaZnO₄ over amorphous SiO₂ (at Si152, which was bonded to four O)", "note": "In HSE06's charge +1 the stack's own anions have bonded to each other (O90–O222), which takes two holes. A level that makes such a bond may be the stack's own, and the search reaches it beside only some defects.", "HSE06": 3.62, "HISS": 3.33}, {"member": "0.3 Å into the amorphous SiO₂ from interface 2, amorphous InGaZnO₄ over amorphous SiO₂ (at Si155, which was bonded to four O)", "note": "In HSE06's charge +1 the stack's own anions have bonded to each other (O90–O217), which takes two holes. A level that makes such a bond may be the stack's own, and the search reaches it beside only some defects.", "HSE06": 4.48, "HISS": 4.14}], "agreement": {"margin": 0.05, "all methods": {"on_each_member's_sign": {"agree": 4, "disagree": 0}, "on_each_pair's_order": {"agree": 6, "disagree": 0}}, "HISS against HSE06": {"on_each_member's_sign": {"agree": 4, "disagree": 0}, "on_each_pair's_order": {"agree": 6, "disagree": 0}, "mean_difference": -0.253, "mean_absolute_difference_as_percent_of_the_mean_size": 6.0, "mean_absolute_difference_in_changes_between_members_as_percent_of_their_mean_size": 20.4}}}, {"quantity": "the formation energy of charge 0, in eV, with atoms exchanged with their elements", "methods_and_checks": ["Plane-wave PAW DFT, with waves that fade out about a cutoff of 510 eV and end at 561, the one k-point (¼, ¼, ¼) and 0.01 eV of Gaussian smearing. The meta-GGA r²SCAN and the screened hybrid HSE06 each relaxed all the atoms, at a fixed lattice. Each cell is a periodic stack of 200 to 350 atoms or so, and a charge's images are corrected for in a model of layered dielectrics. Each charge has the lowest form that a search found near that site with the charge kept at the defect. Where a level lies outside the stack's gap, one of its charges is only metastable, and may lie several eV over a form that gives its carrier to the bands. A layer's band edges are calculated apart, in the same functional on a k-mesh, and lined up by the potential at its inner atoms. They are the bulk material's, and lack a thin layer's confinement, though a monolayer's are those of the lone sheet. A crystal's have r²SCAN's shift from spin–orbit coupling, which nothing else has, and a glass's lie in the tails of its bands. Against 10 measured levels of dangling bonds at Si and SiC under SiO₂, HSE06 was 0.58 eV off on average (28% of the gap). That failed our check, as it did no better between like cases than predicting no change. On Si its +1/0 levels were on average 0.31 eV too low (28%), and its 0/−1 levels 0.13 eV too high (12%). On SiC those of a C adatom over a second-layer C, which may not be the measured centre, were 2.01 eV too high (62%). Against 46 measured levels of main-group defects in bulk crystals, placed in the middle of such stacks' channels, HSE06 gave a value for 43, and was 0.13 eV off on average (7% of the gap). That missed our marks, but beat predicting no change between like cases. Against 24 measured levels of transition metals placed likewise, HSE06 was 0.18 eV off on average (13% of the gap). That passed our check. Against 9 measured levels in insulators, which are less surely assigned, HSE06 gave a value for 7, and was 0.54 eV off on average (8% of the insulator's calculated gap), mostly too low. That missed our marks, but beat predicting no change between like cases. Against 36 measured valence offsets at insulators, HSE06 was 0.73 eV off on average (36% of their size), mostly too low. That missed our marks, but beat predicting no change between like cases. HSE06's isotropic hyperfine couplings were a median of 22% from 9 measured ones. That missed our marks, but beat predicting no change between like cases."], "members": [{"member": "5.7 Å into the amorphous SiO₂ from interface 2, amorphous InGaZnO₄ over amorphous SiO₂ (at Si142, which was bonded to four O)", "note": "In HSE06's charge +1 the stack's own anions have bonded to each other (O110–O238), which takes two holes. A level that makes such a bond may be the stack's own, and the search reaches it beside only some defects.", "HSE06": 6.1, "HISS": 6.53, "r²SCAN": 5.9}, {"member": "1.8 Å into the amorphous SiO₂ from interface 2, amorphous InGaZnO₄ over amorphous SiO₂ (at Si160, which was bonded to four O)", "note": "In HSE06's charge +1 the stack's own anions have bonded to each other (O90–O217), which takes two holes. A level that makes such a bond may be the stack's own, and the search reaches it beside only some defects. In HSE06's charge +1, 0 and −1 the atoms that have moved or rebonded reach nearly or right across the cell, so that form may need its own periodic images. ", "HSE06": 5.08, "HISS": 5.33}, {"member": "1.0 Å into the amorphous SiO₂ from interface 2, amorphous InGaZnO₄ over amorphous SiO₂ (at Si152, which was bonded to four O)", "note": "In HSE06's charge +1 the stack's own anions have bonded to each other (O90–O222), which takes two holes. A level that makes such a bond may be the stack's own, and the search reaches it beside only some defects.", "HSE06": 5.2, "HISS": 5.43}, {"member": "0.3 Å into the amorphous SiO₂ from interface 2, amorphous InGaZnO₄ over amorphous SiO₂ (at Si155, which was bonded to four O)", "note": "In HSE06's charge +1 the stack's own anions have bonded to each other (O90–O217), which takes two holes. A level that makes such a bond may be the stack's own, and the search reaches it beside only some defects.", "HSE06": 5.0, "HISS": 5.09, "r²SCAN": 4.92}], "agreement": {"margin": 0.05, "all methods": {"on_each_member's_sign": {"agree": 4, "disagree": 0}, "on_each_pair's_order": {"agree": 6, "disagree": 0}}, "HISS against HSE06": {"on_each_member's_sign": {"agree": 4, "disagree": 0}, "on_each_pair's_order": {"agree": 6, "disagree": 0}, "mean_difference": 0.25, "mean_absolute_difference_as_percent_of_the_mean_size": 4.7, "mean_absolute_difference_in_changes_between_members_as_percent_of_their_mean_size": 30.4}, "r²SCAN against HSE06": {"on_each_member's_sign": {"agree": 2, "disagree": 0}, "on_each_pair's_order": {"agree": 1, "disagree": 0}, "mean_difference": -0.14, "mean_absolute_difference_as_percent_of_the_mean_size": 2.5, "mean_absolute_difference_in_changes_between_members_as_percent_of_their_mean_size": 10.9}}}, {"quantity": "the formation energy of charge −1, in eV, with atoms exchanged with their elements and the Fermi level at the valence edge of amorphous InGaZnO₄", "methods_and_checks": ["Plane-wave PAW DFT, with waves that fade out about a cutoff of 510 eV and end at 561, the one k-point (¼, ¼, ¼) and 0.01 eV of Gaussian smearing. The meta-GGA r²SCAN and the screened hybrid HSE06 each relaxed all the atoms, at a fixed lattice. Each cell is a periodic stack of 200 to 350 atoms or so, and a charge's images are corrected for in a model of layered dielectrics. Each charge has the lowest form that a search found near that site with the charge kept at the defect. Where a level lies outside the stack's gap, one of its charges is only metastable, and may lie several eV over a form that gives its carrier to the bands. A layer's band edges are calculated apart, in the same functional on a k-mesh, and lined up by the potential at its inner atoms. They are the bulk material's, and lack a thin layer's confinement, though a monolayer's are those of the lone sheet. A crystal's have r²SCAN's shift from spin–orbit coupling, which nothing else has, and a glass's lie in the tails of its bands. Against 10 measured levels of dangling bonds at Si and SiC under SiO₂, HSE06 was 0.58 eV off on average (28% of the gap). That failed our check, as it did no better between like cases than predicting no change. On Si its +1/0 levels were on average 0.31 eV too low (28%), and its 0/−1 levels 0.13 eV too high (12%). On SiC those of a C adatom over a second-layer C, which may not be the measured centre, were 2.01 eV too high (62%). Against 46 measured levels of main-group defects in bulk crystals, placed in the middle of such stacks' channels, HSE06 gave a value for 43, and was 0.13 eV off on average (7% of the gap). That missed our marks, but beat predicting no change between like cases. Against 24 measured levels of transition metals placed likewise, HSE06 was 0.18 eV off on average (13% of the gap). That passed our check. Against 9 measured levels in insulators, which are less surely assigned, HSE06 gave a value for 7, and was 0.54 eV off on average (8% of the insulator's calculated gap), mostly too low. That missed our marks, but beat predicting no change between like cases. Against 36 measured valence offsets at insulators, HSE06 was 0.73 eV off on average (36% of their size), mostly too low. That missed our marks, but beat predicting no change between like cases. HSE06's isotropic hyperfine couplings were a median of 22% from 9 measured ones. That missed our marks, but beat predicting no change between like cases."], "members": [{"member": "5.7 Å into the amorphous SiO₂ from interface 2, amorphous InGaZnO₄ over amorphous SiO₂ (at Si142, which was bonded to four O)", "note": "In HSE06's charge +1 the stack's own anions have bonded to each other (O110–O238), which takes two holes. A level that makes such a bond may be the stack's own, and the search reaches it beside only some defects.", "HSE06": 7.02, "HISS": 7.77, "r²SCAN": 6.12}, {"member": "1.8 Å into the amorphous SiO₂ from interface 2, amorphous InGaZnO₄ over amorphous SiO₂ (at Si160, which was bonded to four O)", "note": "In HSE06's charge +1 the stack's own anions have bonded to each other (O90–O217), which takes two holes. A level that makes such a bond may be the stack's own, and the search reaches it beside only some defects. In HSE06's charge +1, 0 and −1 the atoms that have moved or rebonded reach nearly or right across the cell, so that form may need its own periodic images. ", "HSE06": 5.9, "HISS": 6.61, "r²SCAN": 5.13}, {"member": "1.0 Å into the amorphous SiO₂ from interface 2, amorphous InGaZnO₄ over amorphous SiO₂ (at Si152, which was bonded to four O)", "note": "In HSE06's charge +1 the stack's own anions have bonded to each other (O90–O222), which takes two holes. A level that makes such a bond may be the stack's own, and the search reaches it beside only some defects.", "HSE06": 5.84, "HISS": 6.57, "r²SCAN": 4.96}, {"member": "0.3 Å into the amorphous SiO₂ from interface 2, amorphous InGaZnO₄ over amorphous SiO₂ (at Si155, which was bonded to four O)", "note": "In HSE06's charge +1 the stack's own anions have bonded to each other (O90–O217), which takes two holes. A level that makes such a bond may be the stack's own, and the search reaches it beside only some defects.", "HSE06": 5.87, "HISS": 6.49, "r²SCAN": 5.01}], "agreement": {"margin": 0.05, "all methods": {"on_each_member's_sign": {"agree": 4, "disagree": 0}, "on_each_pair's_order": {"agree": 3, "disagree": 0, "too_close_to_tell": 3}}, "HISS against HSE06": {"on_each_member's_sign": {"agree": 4, "disagree": 0}, "on_each_pair's_order": {"agree": 3, "disagree": 0, "too_close_to_tell": 3}, "mean_difference": 0.703, "mean_absolute_difference_as_percent_of_the_mean_size": 11.4, "mean_absolute_difference_in_changes_between_members_as_percent_of_their_mean_size": 11.5}, "r²SCAN against HSE06": {"on_each_member's_sign": {"agree": 4, "disagree": 0}, "on_each_pair's_order": {"agree": 4, "disagree": 0, "too_close_to_tell": 2}, "mean_difference": -0.853, "mean_absolute_difference_as_percent_of_the_mean_size": 13.8, "mean_absolute_difference_in_changes_between_members_as_percent_of_their_mean_size": 11.5}}}]}